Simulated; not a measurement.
{"formula": "Sc3Zr2Sb3", "space_group": "P6_3/mcm", "property": "Mössbauer parameters", "of": {"nucleus": "121Sb"}, "method": {"name": "r²SCAN", "program": "dft", "known_error": "In our tests its isomer shifts missed 16 measured ones by 0.5 mm/s on average, and its quadrupole couplings missed 83 measured ones of various elements, three of them Sb's, by 10% in the median."}, "notes": ["The parameters are for atoms at rest. Velocities are for the γ ray of 37.13 keV. The coupling is eQVzz, for the ground level's tabulated quadrupole moment Q of −543 mb (Stone, IAEA, INDC(NDS)-0833, 2021).", "The isomer shift is against InSb, from the density at the nucleus by a straight line that is fitted to the measured shifts of 16 sites. In our tests that line put InSb itself at +0.47 mm/s, and not at zero. How well it ranks similar crystals hasn't been tested.", "Spin–orbit coupling is left out, which can move the gradients at and beside Sb. In our tests it moved some heavy elements' by next to nothing, and Bi's in Bi₂Se₃ by over half."], "structure": {"cell": {"a": 8.508, "c": 5.831}, "sites": [["Sc", "6g", 0.256, 0, 0.25], ["Zr", "4d", "1/3", "2/3", 0], ["Sb", "6g", 0.6182, 0, 0.25]], "relaxed_in": "r²SCAN", "starting_structure": "a calculated one from the Alexandria database"}, "values": {"sites": {"Sb": {"isomer_shift_mm_per_s": 1.89, "quadrupole_coupling_mm_per_s": -2.89, "Vzz_1e21_V_per_m2": 6.59, "asymmetry": 0.66, "Vzz_axis": "along c"}}}, "ground_state": {"method": "r²SCAN", "program": "dft", "energy_above_hull_meV_per_atom": 0, "magnetic_order": "none"}, "notes_on_the_results": {"notes": ["By Löwdin's projections, Sb's valence shell holds 1.51 s and 3.89 p electrons, of which the p orbital along the axis of Vzz holds 1.27 electrons, and the two across it 1.31 each on average. These counts move charge from anions to cations, so they compare only between sites with like neighbours, and to about 0.03 electron. In our tests an imbalance of under 0.2 electron followed the gradient poorly. In a few test crystals an s electron was worth about −19 mm/s of shift, and a p electron +1."]}, "run_times": {"this_property": ["r²SCAN single point with electric field gradients (16 atoms, 704 k-points): 14 s on 16 vCPUs (AMD EPYC).", "r²SCAN single point with electric field gradients (16 atoms, 324 k-points): 27 s on 4 vCPUs (AMD EPYC).", "r²SCAN single point (16 atoms, 324 k-points): 43 s on 4 vCPUs (AMD EPYC).", "Together these used 8.4 vCPU-minutes."]}}